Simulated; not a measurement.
{"material": "amorphous SiO₂/largely crystalline HfO₂ with an oxide layer of 50% Yb and 50% Zr, at 3.6×10¹⁴ cations/cm²", "family": "thinner and thicker dipole layers between amorphous silica and largely crystalline hafnia", "design": {"dopant": "Zr", "codopant": "Yb", "share": 50, "cations": 4}, "added_cations_1e14_per_cm2": {"Yb": 1.81, "Zr": 1.81}, "method": "Learned potentials made this structure. NEP89 quenched the two films, and PET-MAD relaxed them, and then, with every mass set to 25 u, melted the middle of the stack at 5000 K, held it at 3200 K for 4.5 ps, cooled it to 1400 K in 9 ps and then to 100 K, and relaxed it. r²SCAN in VASP at 420 eV (PAW, Γ point, dipole correction) then relaxed it for up to 12 steps, towards 0.12 eV/Å. Atoms tagged 0 stayed where the potentials put them, and those tagged 2 moved as one body. A threshold shift is the vacuum step of a blank, which is the same stack with a layer of HfO₂, less this stack's. The learned potential is poor for open 4f shells, so it melted Lu in place of Yb, and only the DFT relaxation tells the two apart. There Yb is trivalent, with its 4f electrons held in the core, so their levels are left out of the gap. Our DFT code has no PAW file of Eu, Gd or Yb with 4f in the core, so VASP calculated these cells. The undoped ones are our DFT code's. The blank's layer has as many cations as this one. What HSE06 adds to the blank is taken from a blank with eight. No cell was tested for whether bonds still join the silica to the hafnia.", "check_against_measurements": "At this dose the method failed its check. With La, Al and Y, mean shifts from the blank were 0.165 V off, where predicting no shift gives 0.166, though the three came out in the measured order. From the stack with no layer, which wasn't the check's zero, they were 0.05 V off. The measured values were interpolated or scaled from other doses, and the other elements and quantities are unchecked at this one. No measured shift was compared for Yb. No measured shift was compared for Zr.", "limits": "There is no silicon channel, gate metal or fixed charge, and the layer was put at the interface by hand. The potentials have no explicit long-range electrostatics. PET-MAD's energies favour large dipoles more than r²SCAN's do, so it probably exaggerates differences between layers. The slab's free faces can set its gap. The melt's height is fixed by an assumed volume for each oxide, which the added thickness mostly repeats.", "note": "This is one small glass. Its step scatters from glass to glass by 0.6 to 1.2 V, depending on the layer, so only the mean of many is a prediction. A state's shares are of its weight inside VASP's PAW spheres, and another division would give other shares.", "zero_of_the_shifts": "The blank only adds HfO₂ to HfO₂, which should shift nothing, yet its vacuum step lies 0.21 ± 0.05 V from that of the stack with no layer, for an unknown cause. So the zero of these shifts is unsure by about that much, and those from the blank were mostly more negative than the measured ones. This layer's mean shift is negative from the blank and positive from the stack with no layer, so the calculation doesn't show which way it moves a threshold.", "threshold_shift_of_all_cells_V": {"mean": -0.121, "standard_error": 0.069, "cells": 128, "mean_from_the_stack_with_no_layer": 0.092}, "r2SCAN": {"vacuum_step_hafnia_less_silica_eV": -1.495, "slab_gap_eV": 1.101, "highest_filled_state_shares": {"Si": 0.02, "O": 0.98, "Hf": 0.0, "Zr": 0.0, "Yb": 0.0}, "lowest_empty_state_shares": {"Si": 0.04, "O": 0.18, "Hf": 0.67, "Zr": 0.06, "Yb": 0.05}, "threshold_shift_V": -0.325, "largest_force_left_eV_per_angstrom": 0.278, "dopants": {"Yb": {"effective_coordination_number": 4.78, "oxygen_bond_angstrom": 2.17, "share_of_its_oxygens_on_Si": 0.45, "share_of_its_oxygens_on_Hf": 0.82}, "Zr": {"effective_coordination_number": 4.85, "oxygen_bond_angstrom": 2.073, "share_of_its_oxygens_on_Si": 0.2, "share_of_its_oxygens_on_Hf": 0.8}}, "Si_O_Si_bridges": 40, "oxygens_on_one_Si": 15, "O_O_bonds": 0}, "structure_from_the_learned_potentials": {"cell_angstrom": [10.5, 10.5, 28.0], "elements": "Si Si Si O O O O O Si O O O O O O O O O Si O Si O O O Si O O O O O Si O Si O O Si Si O Si Si Si O O O Si O O O Si O O Si O Si Si O O O O O O O O Si O O O Si Si O Si Si Hf O O Hf Hf O Hf O O O O O O Hf O Hf O Hf Hf O O Hf Hf O O O O Hf O O Hf O O O O Hf Hf Hf O Hf O O O O O Hf O O O O O Hf O Hf Hf O Hf O O O Hf O Hf O O O O O Hf O O O O O O O O Zr O Yb Yb O Zr", "tags": "10100011001001011011010010101011010110001111011001101101000110010101100012212221222112122222121212221112112111221111212111212122111122222121112111111111111", "positions_angstrom": [[5.364, 7.929, 11.452], [5.356, 6.507, 5.911], [5.065, 1.849, 9.385], [4.18, 5.397, 5.75], [1.628, 4.806, 5.679], [1.114, 8.47, 7.845], [4.005, 2.748, 10.189], [6.724, 3.943, 10.82], [8.049, 5.33, 6.123], [6.78, 2.412, 8.576], [5.608, 5.666, 16.601], [6.089, 2.103, 6.059], [2.906, 4.525, 7.975], [2.494, 1.68, 14.336], [0.042, 10.028, 6.047], [9.366, 2.54, 12.767], [6.144, 6.484, 11.74], [6.75, 5.894, 5.318], [3.345, 5.516, 9.139], [6.144, 9.255, 12.059], [1.043, 8.726, 6.253], [5.423, 8.133, 9.842], [2.514, 9.02, 5.694], [9.442, 9.755, 8.379], [8.766, 1.503, 11.683], [4.476, 9.098, 7.598], [0.536, 9.09, 13.21], [7.927, 3.803, 6.632], [3.903, 7.839, 12.072], [8.487, 1.21, 6.828], [7.826, 3.474, 9.744], [4.538, 0.807, 12.67], [0.017, 8.71, 9.003], [2.866, 10.187, 18.229], [3.513, 2.834, 6.038], [3.055, 0.543, 13.306], [3.025, 3.086, 17.305], [0.571, 7.324, 5.593], [4.574, 1.642, 6.411], [4.758, 7.742, 8.431], [3.171, 3.778, 11.247], [7.224, 1.217, 12.251], [5.67, 0.698, 10.301], [2.017, 3.135, 12.116], [0.358, 5.767, 6.032], [8.672, 2.222, 10.253], [0.783, 9.102, 10.407], [5.62, 6.753, 7.494], [9.351, 6.058, 8.558], [2.487, 5.003, 10.41], [8.752, 4.721, 9.366], [4.083, 9.208, 6.017], [4.906, 5.329, 9.669], [0.047, 5.772, 14.439], [9.804, 0.37, 7.251], [9.701, 7.338, 9.439], [4.896, 7.964, 5.292], [0.142, 5.61, 7.653], [4.504, 1.344, 8.015], [8.994, 6.09, 14.193], [4.439, 4.42, 12.08], [0.369, 1.413, 7.955], [4.37, 0.25, 5.593], [5.588, 5.084, 11.132], [9.456, 5.36, 5.296], [9.75, 0.248, 11.621], [3.315, 7.041, 8.598], [0.63, 9.909, 11.781], [5.876, 0.338, 11.874], [8.207, 6.273, 7.444], [3.06, 4.377, 6.351], [7.349, 2.369, 7.04], [5.202, 7.674, 16.906], [9.94, 5.155, 22.652], [6.443, 7.962, 22.707], [8.0, 9.984, 18.7], [1.193, 9.113, 22.276], [9.942, 10.405, 22.653], [8.19, 3.862, 22.281], [3.488, 3.641, 18.734], [1.192, 7.643, 20.886], [1.19, 5.119, 20.694], [2.94, 5.155, 22.647], [1.81, 2.037, 17.122], [8.347, 5.816, 16.851], [2.942, 1.28, 21.177], [0.262, 4.162, 14.674], [8.193, 9.112, 22.28], [6.438, 2.712, 22.708], [6.44, 1.276, 21.182], [1.191, 3.863, 22.275], [8.189, 2.392, 20.894], [6.486, 3.632, 18.332], [2.942, 6.529, 21.177], [8.296, 4.776, 18.651], [4.7, 10.368, 20.695], [0.483, 6.406, 15.919], [2.942, 7.965, 22.703], [4.697, 5.12, 20.696], [4.692, 3.863, 22.278], [9.596, 8.796, 18.662], [3.819, 6.708, 18.257], [0.982, 9.691, 18.62], [8.192, 7.642, 20.891], [3.4, 7.36, 15.645], [2.752, 4.438, 16.445], [8.19, 5.116, 20.697], [2.331, 6.34, 16.9], [0.8, 2.656, 13.65], [3.098, 0.284, 16.39], [4.694, 7.644, 20.889], [9.939, 1.277, 21.18], [6.859, 8.674, 17.652], [6.341, 1.179, 15.243], [3.028, 9.802, 14.349], [6.51, 6.226, 19.12], [8.191, 10.367, 20.698], [6.41, 1.934, 17.245], [6.441, 5.153, 22.654], [0.914, 10.12, 16.491], [6.394, 7.701, 15.158], [9.702, 3.518, 18.498], [1.19, 10.368, 20.693], [10.112, 9.894, 14.883], [9.944, 7.965, 22.703], [7.033, 9.659, 15.623], [4.695, 9.113, 22.278], [1.189, 2.392, 20.886], [9.742, 7.278, 17.365], [9.004, 8.608, 15.907], [6.558, 0.979, 18.981], [9.681, 6.237, 19.05], [6.443, 6.527, 21.181], [4.692, 2.394, 20.888], [9.941, 6.528, 21.179], [6.442, 10.403, 22.656], [2.943, 10.406, 22.646], [8.088, 0.448, 16.951], [2.939, 2.715, 22.701], [4.9, 9.699, 16.325], [5.023, 5.008, 18.572], [1.24, 7.734, 17.922], [9.942, 2.715, 22.705], [10.009, 0.732, 18.93], [4.279, 2.048, 16.816], [10.17, 1.475, 14.947], [8.295, 10.391, 14.209], [8.085, 2.882, 16.364], [1.943, 0.362, 12.083], [7.23, 5.732, 15.164], [1.161, 6.3, 13.434], [10.09, 2.013, 17.217], [2.598, 7.768, 13.651], [6.988, 4.008, 14.179], [7.887, 2.251, 14.497]]}, "structure_after_r2SCAN": {"cell_angstrom": [10.5, 10.5, 28.0], "elements": "Si Si Si O O O O O Si O O O O O O O O O Si O Si O O O Si O O O O O Si O Si O O Si Si O Si Si Si O O O Si O O O Si O O Si O Si Si O O O O O O O O Si O O O Si Si O Si Si Hf O O Hf Hf O Hf O O O O O O Hf O Hf O Hf Hf O O Hf Hf O O O O Hf O O Hf O O O O Hf Hf Hf O Hf O O O O O Hf O O O O O Hf O Hf Hf O Hf O O O Hf O Hf O O O O O Hf O O O O O O O O Zr O Yb Yb O Zr", "tags": "10100011001001011011010010101011010110001111011001101101000110010101100012212221222112122222121212221112112111221111212111212122111122222121112111111111111", "positions_angstrom": [[5.557, 7.869, 11.4], [5.356, 6.507, 5.911], [5.162, 1.808, 9.367], [4.18, 5.397, 5.75], [1.628, 4.806, 5.679], [1.114, 8.47, 7.845], [4.144, 2.721, 10.206], [6.778, 3.876, 10.799], [8.049, 5.33, 6.123], [6.78, 2.412, 8.576], [5.99, 5.382, 16.613], [6.089, 2.103, 6.059], [2.906, 4.525, 7.975], [2.798, 1.53, 14.339], [0.042, 10.028, 6.047], [9.613, 2.342, 12.797], [6.325, 6.419, 11.622], [6.75, 5.894, 5.318], [3.37, 5.504, 9.137], [6.412, 9.151, 11.965], [1.043, 8.726, 6.253], [5.479, 8.125, 9.806], [2.514, 9.02, 5.694], [9.442, 9.755, 8.379], [8.96, 1.391, 11.666], [4.476, 9.098, 7.598], [0.749, 8.868, 13.177], [7.927, 3.803, 6.632], [4.126, 7.795, 12.094], [8.487, 1.21, 6.828], [7.911, 3.426, 9.756], [4.752, 0.583, 12.691], [0.017, 8.71, 9.003], [3.183, 9.843, 18.264], [3.513, 2.834, 6.038], [3.28, 0.346, 13.34], [3.386, 2.762, 17.29], [0.571, 7.324, 5.593], [4.574, 1.642, 6.411], [4.758, 7.742, 8.431], [3.278, 3.732, 11.234], [7.443, 1.061, 12.283], [5.815, 0.684, 10.298], [2.179, 3.013, 12.112], [0.358, 5.767, 6.032], [8.751, 2.178, 10.283], [0.891, 9.002, 10.378], [5.62, 6.753, 7.494], [9.351, 6.058, 8.558], [2.556, 4.96, 10.426], [8.784, 4.703, 9.364], [4.083, 9.208, 6.017], [4.949, 5.31, 9.628], [0.366, 5.494, 14.395], [9.804, 0.37, 7.251], [9.689, 7.341, 9.438], [4.896, 7.964, 5.292], [0.142, 5.61, 7.653], [4.504, 1.344, 8.015], [9.314, 5.833, 14.181], [4.528, 4.434, 12.062], [0.369, 1.413, 7.955], [4.37, 0.25, 5.593], [5.668, 5.041, 11.068], [9.456, 5.36, 5.296], [9.926, 0.117, 11.612], [3.315, 7.041, 8.598], [0.796, 9.759, 11.78], [6.086, 0.23, 11.838], [8.207, 6.273, 7.444], [3.06, 4.377, 6.351], [7.349, 2.369, 7.04], [5.482, 7.372, 16.83], [10.355, 4.621, 22.667], [6.858, 7.428, 22.722], [8.339, 9.54, 18.707], [1.608, 8.579, 22.291], [10.357, 9.871, 22.668], [8.605, 3.329, 22.296], [3.863, 3.338, 18.707], [1.607, 7.109, 20.901], [1.605, 4.585, 20.709], [3.355, 4.622, 22.662], [2.166, 1.708, 17.133], [8.732, 5.405, 16.846], [3.357, 0.746, 21.192], [0.559, 3.889, 14.652], [8.608, 8.578, 22.295], [6.853, 2.179, 22.723], [6.856, 0.742, 21.198], [1.606, 3.329, 22.29], [8.604, 1.858, 20.909], [6.833, 3.263, 18.284], [3.357, 5.996, 21.192], [8.686, 4.351, 18.652], [5.115, 9.835, 20.71], [0.854, 6.12, 15.87], [3.357, 7.432, 22.718], [5.112, 4.586, 20.711], [5.107, 3.329, 22.293], [9.931, 8.368, 18.645], [4.192, 6.35, 18.2], [1.32, 9.262, 18.644], [8.607, 7.108, 20.906], [3.7, 7.058, 15.618], [3.097, 4.106, 16.418], [8.606, 4.582, 20.712], [2.677, 5.996, 16.877], [1.072, 2.386, 13.635], [3.404, -0.023, 16.446], [5.109, 7.11, 20.904], [10.354, 0.743, 21.195], [7.149, 8.303, 17.643], [6.69, 0.834, 15.313], [3.218, 9.602, 14.394], [6.946, 5.758, 19.162], [8.606, 9.833, 20.713], [6.773, 1.542, 17.289], [6.856, 4.619, 22.67], [1.202, 9.804, 16.546], [6.692, 7.415, 15.125], [10.059, 3.059, 18.548], [1.605, 9.835, 20.708], [10.408, 9.576, 14.913], [10.36, 7.431, 22.718], [7.372, 9.326, 15.63], [5.11, 8.579, 22.293], [1.604, 1.858, 20.901], [10.09, 6.87, 17.358], [9.343, 8.237, 15.911], [6.957, 0.56, 19.011], [10.078, 5.791, 19.029], [6.858, 5.993, 21.196], [5.107, 1.86, 20.903], [10.356, 5.994, 21.194], [6.857, 9.869, 22.671], [3.358, 9.872, 22.661], [8.468, 0.025, 16.985], [3.354, 2.182, 22.716], [5.201, 9.394, 16.321], [5.419, 4.668, 18.556], [1.588, 7.337, 17.925], [10.357, 2.181, 22.72], [10.398, 0.284, 18.991], [4.626, 1.695, 16.837], [10.489, 1.154, 14.944], [8.611, 10.071, 14.23], [8.462, 2.443, 16.431], [2.099, 0.217, 12.165], [7.579, 5.442, 15.172], [1.454, 6.03, 13.368], [10.446, 1.558, 17.26], [2.832, 7.561, 13.663], [7.336, 3.685, 14.286], [8.238, 1.915, 14.542]]}, "run_times": ["melt and quench of 2 cells with the learned potential PET-MAD, 64 runs (155 atoms): 2,494 to 3,785 s each on 4 vCPUs (AMD EPYC, Intel Xeon).", "r²SCAN relaxation in VASP, 128 runs (155 atoms): 905 to 5,719 s each on 16 vCPUs (AMD EPYC, Intel Xeon).", "HSE06 single point in VASP, 4 runs (155 atoms): 1,157 to 1,692 s each on 16 vCPUs (AMD EPYC, Intel Xeon)."]}